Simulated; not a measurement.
{"formula": "Mn2O(PO4)2", "space_group": "Pnma", "property": "orbital make-up of the electronic states", "method": {"name": "r²SCAN+U (U = 1.7 eV on Mn), with Löwdin's projections of the states", "program": "our DFT code", "known_error": "In our tests on eleven compounds of Cr to Ni, VASP's U, which acts on other orbitals than our DFT code's, gave the d states 1 to 9 points more of the valence edge, in one made the lowest empty state another band's, and moved the d states' centre up by up to 0.4 eV and the anion's p down by up to 0.6 in the five where those were compared, while another choice of orbitals often changes a share by 10 to 60% of itself."}, "notes": ["Our DFT code projects the states on free atoms' orbitals, made orthogonal by Löwdin's method, and our own script averages over energy, so counts and shares are approximate.", "A shell's centre is the mean energy of the middle 80% of its filled states, over all its element's atoms, and its marks are the means around their 10% and 90% points. Its count includes its share of the bonds, so a formally empty shell has one too.", "What a shell has below the lowest energy that is counted, as in the 2s bands of N, O and F, is left out, so its count can be short.", "Energies are from the valence-band top, and states are counted down to −12 eV. A shell may have gaps between its marks, so its centre is a mean and needn't be a level. Weight in a distant band can pull a mark far out, and the centre too.", "The U lowers the filled states of the shell that it acts on and raises the empty ones, so these figures depend on its size.", "The shares of the highest filled and the lowest empty state are means over any states that are degenerate with them. Those within 0.3 eV can differ, since a flatter band nearby can outweigh that state.", "The rest of the states lies in shells that aren't named, such as most elements' outer s, or in no orbital, as between the atoms. Most metals' empty p shells aren't projected on, so their neighbours' counts and shares take in part of that weight.", "The remaining notes are on the crystal's structure and ground state.", "In our tests on oxides, the gap in r²SCAN with a U missed measured ones by 0.5 eV on average, and was about as often too wide as too narrow.", "r²SCAN+U can choose the wrong magnetic order, or give one to a crystal that really has none."], "values": {"filled_shells": {"Mn 3d": {"electrons_per_atom": 4.8, "centre_eV": -4.2, "lower_mark_eV": -6.5, "upper_mark_eV": -1.4}, "P 3p": {"electrons_per_atom": 1.0, "centre_eV": -5.26, "lower_mark_eV": -7.0, "upper_mark_eV": -2.2}, "O 2p": {"electrons_per_atom": 4.9, "centre_eV": -3.09, "lower_mark_eV": -6.8, "upper_mark_eV": -0.7}}, "shares_within_0.3_eV_of_the_valence_band_top_percent": {"O 2p": 95, "Mn 3d": 4, "the rest": 1}, "shares_within_0.3_eV_of_the_conduction_band_bottom_percent": {"Mn 3d": 55, "O 2p": 36, "the rest": 9}, "shares_of_the_highest_filled_state_percent": {"O 2p": 96, "Mn 3d": 3, "the rest": 1}, "shares_of_the_lowest_empty_state_percent": {"Mn 3d": 60, "O 2p": 29, "the rest": 11}}, "structure": {"cell": {"a": 13.591, "b": 6.089, "c": 7.53}, "sites": [["Mn", "4a", 0, 0, 0], ["Mn", "4c", 0.1241, 0.25, 0.3496], ["P", "4c", 0.3059, 0.25, 0.4145], ["P", "4c", 0.438, 0.25, 0.8529], ["O", "4c", 0.0109, 0.25, 0.4987], ["O", "4c", 0.0362, 0.25, 0.1446], ["O", "4c", 0.2154, 0.25, 0.5404], ["O", "4c", 0.2486, 0.25, 0.2358], ["O", "4c", 0.4956, 0.25, 0.666], ["O", "8d", 0.1312, 0.543, 0.9376], ["O", "8d", 0.1289, 0.5525, 0.3456]], "relaxed_in": "r²SCAN+U (U = 1.7 eV on Mn)", "starting_structure": "a calculated one from the Materials Project"}, "ground_state": {"method": "r²SCAN+U", "program": "our DFT code", "energy_above_hull_meV_per_atom": 69, "magnetic_order": "antiferromagnetic"}, "run_times": {"this_property": ["Our DFT code, r²SCAN+U single point with density of states (104 atoms, 60 k-points, 216-point k-mesh for the density of states, spin-polarised): 16 min on 32 vCPUs (Intel Xeon)."]}}